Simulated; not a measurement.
{"formula": "NaCeO2", "space_group": "I4_1/amd", "property": "orbital make-up of the electronic states", "method": {"name": "r²SCAN+U (U = 1 eV on Ce), with Löwdin's projections of the states", "program": "dft", "known_error": "We haven't tested it with a U on an f shell, and without a U another choice of orbitals often changes a share by 10 to 60% of itself, and typically moves a centre by 0.1 eV, or by 0.3 for an early metal's d and 0.7 for a metal's p."}, "notes": ["The DFT code projects the states on free atoms' orbitals, made orthogonal by Löwdin's method, and our own script averages over energy, so counts and shares are approximate.", "A shell's centre is the mean energy of the middle 80% of its filled states, over all its element's atoms, and its marks are the means around their 10% and 90% points. Its count includes its share of the bonds, so a formally empty shell has one too.", "What a shell has below the lowest energy that is counted, as in the 2s bands of N, O and F, is left out, so its count can be short.", "Energies are from the valence-band top, and states are counted down to −12 eV. A shell may have gaps between its marks, so its centre is a mean and needn't be a level. Weight in a distant band can pull a mark far out, and the centre too.", "The U lowers the filled states of the shell that it acts on and raises the empty ones, so these figures depend on its size.", "The shares of the highest filled and the lowest empty state are means over any states that are degenerate with them. Those within 0.3 eV can differ, since a flatter band nearby can outweigh that state.", "The d shell of Ce is wide enough to take in part of the neighbours' states, so its weight in the filled states can be too high.", "These states are calculated without spin–orbit coupling, which would split Ce 4f.", "The remaining notes are on the crystal's structure and ground state.", "In our tests on UO₂, CeO₂ and CeF₃, the gap in r²SCAN+U was about 1 to 3 eV too narrow (against the measured gaps in Chen and Kaltsoyannis, J. Phys. Chem. C 126, 11426, 2022; Lukens et al., Chemical Science, 2023; and Itoh et al., Journal of Luminescence, 2009).", "r²SCAN+U can choose the wrong magnetic order, or give one to a crystal that really has none."], "caution": "Some of these results are doubtful; see the notes after them.", "values": {"filled_shells": {"Ce 5d": {"electrons_per_atom": 1.3, "centre_eV": -4.61, "lower_mark_eV": -5.3, "upper_mark_eV": -3.7}, "Ce 4f": {"electrons_per_atom": 1.2, "centre_eV": -0.41, "lower_mark_eV": -3.7, "upper_mark_eV": 0.0}, "O 2p": {"electrons_per_atom": 4.9, "centre_eV": -4.08, "lower_mark_eV": -5.0, "upper_mark_eV": -3.3}}, "shares_within_0.3_eV_of_the_valence_band_top_percent": {"Ce 4f": 99, "Ce 5d": 1}, "shares_within_0.3_eV_of_the_conduction_band_bottom_percent": {"Ce 4f": 6, "O 2p": 3, "the rest": 91}, "shares_of_the_highest_filled_state_percent": {"Ce 4f": 100}, "shares_of_the_lowest_empty_state_percent": {"Ce 4f": 4, "O 2p": 1, "the rest": 94}}, "structure": {"origin_choice": 2, "cell": {"a": 4.776, "c": 11.037}, "sites": [["Na", "4a", 0, 0.75, 0.125], ["Ce", "4b", 0, 0.25, 0.375], ["O", "8e", 0, 0.25, 0.1555]], "relaxed_in": "r²SCAN+U (U = 1 eV on Ce)", "starting_structure": "a calculated one from the Materials Project"}, "ground_state": {"method": "r²SCAN+U", "program": "dft", "energy_above_hull_meV_per_atom": 0, "magnetic_order": "antiferromagnetic"}, "notes_on_the_results": {"notes": ["The rest of the states lies in shells that aren't named, such as most elements' outer s, or in no orbital, as between the atoms. At the conduction-band bottom it is so large that the named shells are a poor description. Most metals' empty p shells aren't projected on, so their neighbours' counts and shares take in part of that weight.", "The remaining notes are on the crystal's structure and ground state.", "Learned potentials relaxed some other structures of this formula and put them higher, and DFT didn't calculate them, so one may still be lower.", "The electrons with a U may settle in several states, and this is the lowest that a search found in this cell."]}, "run_times": {"this_property": ["r²SCAN+U single point with density of states (8 atoms, 6×6×6 k-mesh, 13×13×13 k-mesh for the density of states, spin-polarised): 35 s on 16 vCPUs (Intel Xeon)."]}}